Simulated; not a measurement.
{"formula": "NbPt6Zn", "space_group": "P4/mmm", "property": "orbital make-up of the electronic states", "method": {"name": "r²SCAN, with Löwdin's projections of the states", "program": "our DFT code", "known_error": "In our tests on 61 crystals, our DFT code and VASP agreed within 0.05 eV on a centre and 1 point on a share nine times in ten, but another choice of orbitals often changes a share by 10 to 60% of itself, and typically moves a centre by 0.1 eV, or by 0.3 for an early metal's d and 0.7 for a metal's p."}, "notes": ["Our DFT code projects the states on free atoms' orbitals, made orthogonal by Löwdin's method, and our own script averages over energy, so counts and shares are approximate.", "A shell's centre is the mean energy of the middle 80% of its filled states, over all its element's atoms, and its marks are the means around their 10% and 90% points. Its count includes its share of the bonds, so a formally empty shell has one too.", "In our tests against measurement (in arXiv:1505.05245 and arXiv:2007.11150), r²SCAN put the d states of Zn and Cd 1.6 to 3.2 eV too high.", "Energies are from the Fermi level, and states are counted down to −12 eV, or −17 for Nb 4d and Zn 3d. A shell may have gaps between its marks, so its centre is a mean and needn't be a level. Weight in a distant band can pull a mark far out, and the centre too.", "Densities of states are of both spins, and are converged to about 5%, except beside narrow peaks and in dips. Those at the Fermi level are averaged over about 0.1 eV, so beside a steep edge they take in its tail.", "The rest of the states lies in shells that aren't named, such as most elements' outer s, or in no orbital, as between the atoms. Most metals' empty p shells aren't projected on, so their neighbours' counts and shares take in part of that weight.", "These states are calculated without spin–orbit coupling, which would split Pt 5d."], "values": {"filled_shells": {"Nb 4d": {"electrons_per_atom": 4.1, "centre_eV": -3.96, "lower_mark_eV": -6.7, "upper_mark_eV": -1.1}, "Pt 5d": {"electrons_per_atom": 9.0, "centre_eV": -3.67, "lower_mark_eV": -6.3, "upper_mark_eV": -1.2}, "Zn 3d": {"electrons_per_atom": 10.0, "centre_eV": -7.25, "lower_mark_eV": -7.6, "upper_mark_eV": -6.0}}, "states_at_the_fermi_level_per_eV_per_atom": 0.5, "mean_states_per_eV_per_atom_in_ranges_from_the_fermi_level": {"−1.5 to 0 eV": 0.73, "−0.3 to 0 eV": 0.64, "0 to 0.3 eV": 0.35, "0 to 1.5 eV": 0.58}, "shares_at_the_fermi_level_percent": {"Pt 5d": 81, "Nb 4d": 9, "the rest": 11}, "states_at_the_fermi_level_per_eV_per_atom_of_its_element": {"Nb 4d": 0.34, "Pt 5d": 0.54, "Zn 3d": 0.004}}, "structure": {"cell": {"a": 3.95, "c": 7.796}, "sites": [["Nb", "1a", 0, 0, 0], ["Pt", "1c", 0.5, 0.5, 0], ["Pt", "1d", 0.5, 0.5, 0.5], ["Pt", "4i", 0, 0.5, 0.2482], ["Zn", "1b", 0, 0, 0.5]], "relaxed_in": "r²SCAN", "starting_structure": "a calculated one from the Alexandria database"}, "ground_state": {"method": "r²SCAN", "program": "our DFT code", "energy_above_hull_meV_per_atom": 0, "magnetic_order": "none"}, "notes_on_the_results": {"notes": ["Within 1.5 eV of the Fermi level the density of states, per eV and atom and averaged over about 0.1 eV, is highest (1.14) at +1.45 eV. Within 1.5 eV of the Fermi level it is lowest (0.15) at +0.40 eV."]}, "run_times": {"this_property": ["Our DFT code, r²SCAN single point with density of states (8 atoms, 405 k-points, 2,601-point k-mesh for the density of states): 14 s on 16 vCPUs (AMD EPYC)."]}}